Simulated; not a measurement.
{"formula": "BaErAgS3", "space_group": "C2/m", "property": "dielectric response", "method": {"name": "r²SCAN perturbation theory, at 0 K", "program": "our DFT code", "known_error": "In our tests against measurements, in r²SCAN, electronic permittivities over 5, in transition metals' compounds, were typically 16% too high (12 crystals), and static ones under 20 in those compounds were 13% off (10, mostly measured at room temperature), but no tested crystal had 4f in the core without being an oxide."}, "notes": ["In our tests on crystals that have gaps under 1.5 eV and no Pb or Bi, the electronic permittivity was up to 40% off.", "The indices and the reflectance, at normal incidence, hold well below the gap and above the vibrations, and the polarisability is by Clausius and Mossotti's relation. A single permittivity is a mean over directions, and the single index and the reflectance follow from the mean electronic permittivity. The principal indices are listed lowest first, and the birefringence is their spread.", "Tensors have x along a and y in the plane of a and b, and a Born tensor is that of the atom at its site's listed position, with a row for each direction of the field. An element's sites are numbered in the structure's order.", "The listed frequencies are harmonic, at Γ and transverse, with each degenerate set given once. Stability away from Γ wasn't calculated.", "The remaining notes are on the crystal's structure and ground state.", "Er is calculated as trivalent, with its 4f electrons held in the core, so their moment and levels are left out. Its PAW file is pslibrary's, regenerated with an added f projector that was set by agreement with VASP.", "r²SCAN puts Cu's and Ag's filled d levels too high, so such a compound's gap is typically 0.6 to 1.1 eV too narrow, and can close."], "caution": "Some of these results are doubtful; see the notes after them.", "structure": {"cell": {"a": 17.442, "b": 4.03, "c": 8.553, "beta": 102.87}, "sites": [["Ag", "4i", 0.0188, 0, 0.7104], ["Ba", "4i", 0.3642, 0, 0.9296], ["Er", "4i", 0.3363, 0, 0.4198], ["S", "2a", 0, 0, 0], ["S", "2d", 0, 0.5, 0.5], ["S", "4i", 0.1748, 0, 0.3707], ["S", "4i", 0.1763, 0, 0.7997]], "relaxed_in": "r²SCAN", "starting_structure": "a measured one from the Crystallography Open Database"}, "values": {"static_permittivity": 16.4, "electronic_permittivity": 6.01, "ionic_permittivity": 10.4, "refractive_index": 2.45, "principal_refractive_indices": [2.43, 2.461, 2.464], "birefringence": 0.035, "reflectance_below_the_gap": 0.177, "electronic_polarisability_Å3_per_formula_unit": 21.9, "static_permittivity_tensor": [[16.5, 0, -0.1], [0, 20.1, 0], [-0.1, 0, 12.7]], "electronic_permittivity_tensor": [[5.96, 0, -0.07], [0, 6.07, 0], [-0.07, 0, 6.0]], "born_charges_e": [{"site": "Ag", "mean": 1.17, "tensor": [[1.05, 0, 0.02], [0, 1.07, 0], [-0.06, 0, 1.39]]}, {"site": "Ba", "mean": 2.75, "tensor": [[2.64, 0, 0.29], [0, 2.68, 0], [0.22, 0, 2.93]]}, {"site": "Er", "mean": 3.78, "tensor": [[4.14, 0, -0.35], [0, 4.38, 0], [-0.06, 0, 2.81]]}, {"site": "S1", "mean": -2.38, "tensor": [[-2.6, 0, -0.06], [0, -2.21, 0], [-0.1, 0, -2.32]]}, {"site": "S2", "mean": -2.55, "tensor": [[-3.37, 0, -0.49], [0, -2.44, 0], [-0.4, 0, -1.83]]}, {"site": "S3", "mean": -2.64, "tensor": [[-2.63, 0, 0.17], [0, -2.87, 0], [0.03, 0, -2.41]]}, {"site": "S4", "mean": -2.6, "tensor": [[-2.22, 0, 0.14], [0, -2.94, 0], [0.13, 0, -2.64]]}], "infrared_active_frequencies_cm-1": [18, 48, 51, 65, 65, 115, 157, 164, 174, 182, 197, 202, 217, 217, 234, 253, 272, 293], "permittivity_that_each_adds": [1.43, 0.1, 0.14, 0.0, 0.03, 0.64, 2.09, 2.54, 1.1, 0.07, 0.93, 0.58, 0.05, 0.65, 0.03, 0.0, 0.04, 0.01], "other_optical_frequencies_cm-1": [47, 51, 60, 66, 86, 88, 108, 124, 131, 194, 202, 226, 229, 237, 284], "highest_polar_longitudinal_frequency_cm-1": 297}, "ground_state": {"method": "r²SCAN", "program": "our DFT code", "energy_above_hull_meV_per_atom": 11, "magnetic_order_without_4f_moments": "none"}, "notes_on_the_results": {"notes": ["The least direct gap is only 1.30 eV in r²SCAN, whose gaps are usually too narrow, so the electronic permittivity and the figures that grow with it may be too large. In our tests r²SCAN's ε∞ was 7% above measurement in GaAs, but 29% in Cu₂O, whose band edge has d states.", "Of the 10.4 that the ions add to the mean permittivity, 2.54 comes from the vibration at 164 cm⁻¹ (kinetic energy 85% S and 11% Er), 2.09 from that at 157 cm⁻¹ (79% S and 16% Er) and 1.43 from that at 18 cm⁻¹ (77% Ag and 11% Er). The polar vibrations' mean frequency, weighted by what each adds and taken over inverse squares, is 45 cm⁻¹.", "The lowest optical vibration's kinetic energy is 77% Ag and 11% Er, and the highest one's 99% S.", "The lowest frequency is too near zero to tell whether the crystal would distort, since for such a vibration a real one under 20 cm⁻¹ can't be told from an imaginary one.", "The structure's symmetry forbids piezoelectricity."]}, "run_times": {"this_property": ["Our DFT code, r²SCAN DFPT Γ-point phonons, permittivity and Born charges with their ground state (12 atoms, 96 k-points, 8×8×8 k-mesh for the field's response in a reduced basis, 10×10×10 k-mesh for the sum of the electric susceptibility): 12 min on 16 vCPUs (AMD EPYC)."]}}